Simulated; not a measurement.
{"formula": "Cs2BaTlSb2", "space_group": "Pmc2_1", "property": "Bader charges", "method": {"name": "r²SCAN+rVV10, with Bader's analysis of the density", "program": "our DFT code", "known_error": "In our tests on over 100 crystals, our DFT code's and VASP's mean charges of an element differed by 0.01 e in the median, and by about 0.3 e at most, in perchlorates, where our DFT code's match a calculation with all the electrons."}, "notes": ["Sites are numbered by element in the order of the structure's list, and are given only where an element's atoms differ by 0.05 e or more.", "A Bader charge is not an oxidation state: in a salt it's usually smaller, and in an alloy it also counts how the atoms share the space.", "Our own script averages the atoms' charges, and gives any maximum of the density on a bond between two like atoms of a non-metal or metalloid to those atoms.", "Electrons between the atoms, as in an electride, count as an atom's unless the density has a maximum there.", "The values leave out spin–orbit coupling."], "caution": "The crystal's structure or ground state is in some doubt; see the notes after the results.", "values": {"mean_charges_e": {"Cs": 0.65, "Ba": 1.3, "Tl": -0.05, "Sb": -1.28}, "charges_of_unlike_sites_e": {"Cs1": 0.62, "Cs2": 0.68, "Sb1": -1.23, "Sb2": -1.32}, "mean_basin_volumes_Å3": {"Cs": 39.0, "Ba": 30.6, "Tl": 33.7, "Sb": 50.8}}, "structure": {"cell": {"a": 5.639, "b": 10.291, "c": 8.41}, "sites": [["Cs", "2a", 0, 0.157, 0], ["Cs", "2b", 0.5, 0.0657, 0.3038], ["Ba", "2a", 0, 0.474, 0.299], ["Tl", "2b", 0.5, 0.3198, 0.6483], ["Sb", "2a", 0, 0.2123, 0.567], ["Sb", "2b", 0.5, 0.3907, 0.0266]], "relaxed_in": "r²SCAN+rVV10", "starting_structure": "a calculated one from the Alexandria database"}, "ground_state": {"method": "r²SCAN+rVV10", "program": "our DFT code", "energy_above_hull_meV_per_atom": 18, "magnetic_order": "none"}, "notes_on_the_results": {"notes": ["The remaining notes are on the crystal's structure and ground state.", "The crystal's relaxation moved far from the starting structure."]}, "run_times": {"this_property": ["Our DFT code, r²SCAN+rVV10 single point with Bader charges (12 atoms, 200 k-points): 42 s on 16 vCPUs (Intel Xeon)."]}}